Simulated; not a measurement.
{"film": "amorphous In–Ga–Zn oxide (In:Ga:Zn = 10:1:1)", "defect": "one H in an oxygen vacancy", "method": "Plane-wave PAW DFT in our DFT code, at the one k-point (¼, ¼, ¼) and at the film's own fixed lattice. r²SCAN found the structures, with the middle of a smooth cutoff at 330 eV in the searches and then at 540 eV. HSE06, DD-PBE0 and HISS are single points at those structures, at 510 eV. DD-PBE0 has 1/ε∞ = 0.25 of exact exchange, by the film's calculated ε∞, and HISS is a double range-separated hybrid. An even number of electrons was relaxed without spin, and then tested for a lower magnetic state in r²SCAN, but in the hybrids only at saddles with a narrow gap. \"HSE06, relaxed\" is no single point, but has each structure converged again in HSE06. At each charge DFT relaxed starting structures about the site, and for a full shell that stayed there a learned potential proposed more. The lowest form at the site was taken, which needn't be the lowest in the cell. Where hops were searched, it then settled, step by step, into any lower minimum that it reaches with its electrons kept, either over less than 0.2 eV or, if that minimum is no hop away, by a way no higher than its lowest hop. Values are for the settled form unless they say otherwise. Only forms with the H on metal were searched, and a hydroxyl beside trapped electrons may lie lower. Further electrons count as the defect's if a metal within 4.2 Å of the H has a good share of them, so their trap may be a new bond beside it. Some starts at −1 moved metals or an O by 1 to 3 Å to make room for one, and how fast such a form arises is unknown. The learned potential followed up only the first round of those starts, and only where that gave a new or lower form. A formation energy has the Fermi level at the conduction edge, counts O from ½O₂ and H from ½H₂ at rest, and has Kumagai and Oba's correction for a charge's images. A level (q/q′) is the Fermi level at which those charges tie. Levels are counted from the same method's conduction edge in the perfect cell, with its atoms at rest, so a negative one is in the gap and a positive one in the band. A hop moves an O or H by over 1.5 Å to another site, or changes what an H is bonded to. It keeps any trapped electrons at every minimum and saddle on its way, and in r²SCAN has a barrier back of at least 0.15 eV. Its barrier is r²SCAN's highest saddle over the start, with no zero-point energy or correction for images. Where it has several, those within 0.1 eV of that one were tested too, and some lower ones, as where its prefactor is large. Its rate adds the waiting time over any of them that lengthens the wait by a quarter or more in some method. An untested one may still be the slowest. A rate is along that one way, and counts no time in any minimum but the start. A hop's end may fall further. A single hop may be undone, so these aren't the activation energies of diffusion. Rates are from harmonic transition-state theory with quantum modes and no thermal expansion, times Skodje and Truhlar's tunnelling factor for a parabolic barrier. A prefactor is one saddle's rate divided by exp(−barrier/kT), so it includes the zero-point energy, which the barrier leaves out. Every method's rate has r²SCAN's prefactor, in which any other mode within 15 cm⁻¹ of zero counts as 15. A site that has no such form, as one that traps nothing, has no value. A hop is a site's lowest of its sort in r²SCAN, even where the defect would sooner ionise. A site has no value where none of that sort was converged, and may have none where its search suggests a lower one, so those that have one needn't be typical. Nor has it one in a method in which the hop is shallow, with a filled level at its start or a counted saddle over the conduction edge or within 0.3 eV of it. Two sites of a cell that give the same values, as where they lead to one form, count once. Each quantity is over the sites that have it in all the methods shown, and a method that lacks over a fifth of its sites isn't shown. Sites are grouped by the metals about the vacant site, the hydroxyl's O or the hydride, and for a level about the O that was taken out.", "film's_making": "The film is modelled by 7 cubic, periodic and stoichiometric cells of 177 atoms, with no surface and no hydrogen of their own. A learned potential cooled each from a melt, at 30 K/ps from 1,900 to 700 K, at no pressure. Most compositions were cooled more slowly, but those like this one then tend to crystallise. 1 more of this film's cells was dropped for beginning to crystallise. r²SCAN relaxed the cells to zero pressure, though a cube keeps a shear stress of about 1 GPa, and aged them: it put a vacancy (neutral, and +2) or a proton at each O, or a hydride beside each metal atom, relaxed, undid that and relaxed again, and kept any form that was over 0.04 eV lower with no O–O or metal–metal bond. A wider search can still find lower ones. A sputtered or ALD film isn't made so, and its structure may differ.", "known_errors": {"levels": "At 34 sites r²SCAN's search was repeated with twice the effort and another seed. Of their 60 forms, 49 kept their energy within 0.05 eV. Seven came out lower, by up to 0.4 eV (about 30% of r²SCAN's gap), and four higher, by up to 0.75. Forms in five compositions were relaxed again in cells eight times as large, in r²SCAN at the lower cutoff and with no new search. Some bare vacancies then gave their electrons to the band, and fell by 0.4 to 1.5 eV (30% of r²SCAN's gap or more), so the small cell can hold forms that a film wouldn't. They were all three neutral ones whose filled level lay within 0.3 eV of the conduction edge, three of 13 from there to 0.7, and seven of nine at +1 within 0.6, but none of 13 deeper forms. With electrons kept at the defect, 39 levels moved by 0.05 eV (root mean square; 4% of that gap), and 81 formation energies by 0.06, but 20 others, in which more than five atoms move over 0.5 Å, by 0.18 (15%). At the same structures, 16 r²SCAN levels differed in VASP by 0.04 eV, and 40 formation energies by 0.07 (root mean squares; 3 and 5% of the gap). From each method's conduction edge, 29 levels lay on average 0.57 eV higher in r²SCAN than in the RPA with G₀W₀'s edge, and 0.40 higher in HSE06 (19 and 14% of G₀W₀'s gap). DD-PBE0's and HISS's differed from the RPA's by 2 and 5% of it (root mean squares), though their gaps are 17% wider. Those tests were made before starts that rearrange the film were added at −1. With about twice the starts, that form's energy then stayed within 0.05 eV at 11 of 16 sites, fell at two, by up to 0.7 eV (about half of r²SCAN's gap), and rose at three, by up to 0.5. In cells eight times as large, 20 forms with two electrons trapped beside one H were relaxed again too. Five of the nine whose filled level lay over r²SCAN's conduction edge or within 0.3 eV of it gave them to the band, but none of 11 deeper ones. With their electrons kept, their levels moved by 0.05 eV (root mean square; 3% of r²SCAN's gap). ", "hops": "At 34 sites r²SCAN's search was repeated with twice the effort and another seed. Of their 50 lowest barriers, 37 stayed within 0.05 eV. The rest moved by a median of 24%, and three several-fold, mostly as the defect began in another form. At the full cutoff and with opposite finite differences, 12 hops' r²SCAN prefactors moved by 0.08 of a decade (root mean square; 20%), but the harmonic approximation itself wasn't tested. Converged again in cells eight times as large, in r²SCAN at the lower cutoff, 61 barriers moved by 0.10 eV (root mean square; 12% of their mean), and most where the defect rearranges the film widely. Nine more had saddles whose filled level lay over r²SCAN's conduction edge or within 0.3 eV of it, and at least four of those ionised. Even with their electrons kept at the defect, the nine fell by 25% on average (17% in HSE06 at those structures), and two by over 75%. At the same structures, 31 r²SCAN barriers differed in VASP by 0.05 eV (root mean square; 6%). Against the RPA at the same structures, 36 barriers of defects with H were on average 12% lower in r²SCAN, and 7 to 8% in HSE06 and DD-PBE0, while HISS's scattered by 12%. For 24 of bare vacancies, the root mean square difference was 5% in HSE06 and DD-PBE0, 10% in r²SCAN and 14% in HISS."}, "lab_check": {"levels": "We found no measured thermodynamic level or formation energy of this defect in an amorphous film, so those and their trends with composition are unchecked. In crystalline ZnO, r²SCAN makes H on an O site a shallow donor, as is observed. Five of hydrogen's harmonic wavenumbers in crystalline ZnO and In₂O₃ were 5.3% from measured ones in r²SCAN (root mean square, with the stretches' anharmonicity taken out), which just misses our bar of 5%. This defect's two were 8% low and 5% high. HSE06's gap of amorphous InGaZnO₄ is 21% under measured ones, and DD-PBE0's and HISS's are 8 to 9% over.", "hops": "We found no measured barrier or rate that is known to be this defect's, so these values are unchecked. Models of films' anneals and transistors' drift that were built on like calculations have missed their tests against measurements."}, "density_g/cm³": 6.57, "sites": "21 in 7 cells, each chosen at random, apart from its cell's others", "mean_gap_eV": {"r²SCAN": 1.03, "HSE06": 2.05, "DD-PBE0": 2.74, "HISS": 2.95, "HSE06, relaxed": 2.12}, "sites_that_trap_no_further_electrons_in_r²SCAN,_which_alone_searched_them": 0, "other_sites_by_their_stable_charge_at_the_conduction_edge,_before_any_hop": {"r²SCAN": {"+1": 20}, "HSE06": {"+1": 20}, "DD-PBE0": {"+1": 20}, "HISS": {"+1": 20}, "HSE06, relaxed": {"+1": 17}}, "sites_whose_lowest_way_out_found_in_r²SCAN_is_to_ionise,_by_charge": {"+1": 4}, "the level (+1/−1) from the conduction edge, in eV": {"sites": 17, "mean": {"r²SCAN": 1.13, "HSE06": 0.97, "DD-PBE0": 0.67, "HISS": 0.67, "HSE06, relaxed": 0.92}, "standard_deviation": {"r²SCAN": 0.27, "HSE06": 0.27, "DD-PBE0": 0.27, "HISS": 0.28, "HSE06, relaxed": 0.28}, "least": {"r²SCAN": 0.79, "HSE06": 0.68, "DD-PBE0": 0.38, "HISS": 0.33, "HSE06, relaxed": 0.62}, "most": {"r²SCAN": 1.98, "HSE06": 1.88, "DD-PBE0": 1.58, "HISS": 1.61, "HSE06, relaxed": 1.85}, "HSE06's_mean_by_the_metals": {"In2Ga": "0.91 at 3 sites", "In3": "0.93 at 5 sites", "In4": "0.94 at 5 sites"}, "note": "At 2 of the film's sites the form at charge −1 lies over 1 eV above another trap that its search found, and such sites raise the mean. At 13 of those 17 sites it rests on a form that is shallow in r²SCAN, with a filled level over the conduction edge or within 0.3 eV of it, and half or more of such forms ionised in a larger cell."}, "the level (+1/−1) from the conduction edge once each charge has made the most downhill of its lowest few hops, if any, in eV": {"sites": 17, "mean": {"r²SCAN": 1.3, "HSE06": 1.16, "DD-PBE0": 0.86, "HISS": 0.8, "HSE06, relaxed": 1.11}, "standard_deviation": {"r²SCAN": 0.26, "HSE06": 0.28, "DD-PBE0": 0.27, "HISS": 0.29, "HSE06, relaxed": 0.28}, "least": {"r²SCAN": 0.79, "HSE06": 0.73, "DD-PBE0": 0.42, "HISS": 0.33, "HSE06, relaxed": 0.62}, "most": {"r²SCAN": 1.98, "HSE06": 1.88, "DD-PBE0": 1.58, "HISS": 1.61, "HSE06, relaxed": 1.85}, "HSE06's_mean_by_the_metals": {"In2Ga": "1.07 at 3 sites", "In3": "1.14 at 5 sites", "In4": "1.16 at 5 sites"}, "note": "At 2 of the film's sites the form at charge −1 lies over 1 eV above another trap that its search found, and such sites raise the mean. At 13 of those 17 sites it rests on a form that is shallow in r²SCAN, with a filled level over the conduction edge or within 0.3 eV of it, and half or more of such forms ionised in a larger cell."}, "the formation energy at charge +1, in eV": {"sites": 19, "mean": {"r²SCAN": 2.75, "HSE06": 2.69, "DD-PBE0": 2.99, "HISS": 3.27, "HSE06, relaxed": 2.73}, "standard_deviation": {"r²SCAN": 0.32, "HSE06": 0.32, "DD-PBE0": 0.32, "HISS": 0.34, "HSE06, relaxed": 0.33}, "least": {"r²SCAN": 2.35, "HSE06": 2.19, "DD-PBE0": 2.5, "HISS": 2.64, "HSE06, relaxed": 2.23}, "most": {"r²SCAN": 3.41, "HSE06": 3.38, "DD-PBE0": 3.69, "HISS": 4.11, "HSE06, relaxed": 3.47}, "HSE06's_mean_by_the_metals": {"In2Ga": "2.94 at 3 sites", "In3": "2.55 at 5 sites", "In4": "2.68 at 6 sites"}}, "the formation energy at charge −1, in eV": {"sites": 18, "mean": {"r²SCAN": 5.03, "HSE06": 4.65, "DD-PBE0": 4.36, "HISS": 4.65, "HSE06, relaxed": 4.61}, "standard_deviation": {"r²SCAN": 0.52, "HSE06": 0.55, "DD-PBE0": 0.54, "HISS": 0.57, "HSE06, relaxed": 0.55}, "least": {"r²SCAN": 4.08, "HSE06": 3.68, "DD-PBE0": 3.41, "HISS": 3.64, "HSE06, relaxed": 3.62}, "most": {"r²SCAN": 6.57, "HSE06": 6.35, "DD-PBE0": 6.05, "HISS": 6.39, "HSE06, relaxed": 6.31}, "HSE06's_mean_by_the_metals": {"In2Ga": "4.76 at 3 sites", "In3": "4.42 at 5 sites", "In4": "4.60 at 5 sites"}, "note": "At 2 of the film's sites the form at charge −1 lies over 1 eV above another trap that its search found, and such sites raise the mean. At 14 of those 18 sites it rests on a form that is shallow in r²SCAN, with a filled level over the conduction edge or within 0.3 eV of it, and half or more of such forms ionised in a larger cell."}, "the trapped electrons' Kohn–Sham level, where it's the highest filled one, at charge −1, from the conduction edge, in eV": {"sites": 18, "mean": {"r²SCAN": -0.07, "HSE06": -0.6, "DD-PBE0": -1.25, "HISS": -1.11, "HSE06, relaxed": -0.72}, "standard_deviation": {"r²SCAN": 0.29, "HSE06": 0.37, "DD-PBE0": 0.38, "HISS": 0.45, "HSE06, relaxed": 0.31}, "least": {"r²SCAN": -0.64, "HSE06": -1.28, "DD-PBE0": -1.95, "HISS": -1.93, "HSE06, relaxed": -1.33}, "most": {"r²SCAN": 0.39, "HSE06": 0.05, "DD-PBE0": -0.56, "HISS": -0.28, "HSE06, relaxed": -0.26}, "HSE06's_mean_by_the_metals": {"In2Ga": "-0.83 at 3 sites", "In3": "-0.55 at 5 sites", "In4": "-0.40 at 5 sites"}, "note": "It leaves out any site whose level is buried in the valence band in one of these methods, and so may be too shallow. At 14 of those 18 sites it rests on a form that is shallow in r²SCAN, with a filled level over the conduction edge or within 0.3 eV of it, and half or more of such forms ionised in a larger cell."}, "the energy of filling the same site's vacancy from H₂, from charge 0 to +1, for each H and with electrons at the conduction edge, in eV": {"sites": 15, "mean": {"r²SCAN": -0.72, "HSE06": -0.59, "DD-PBE0": -0.3, "HISS": -0.48, "HSE06, relaxed": -0.53}, "standard_deviation": {"r²SCAN": 0.32, "HSE06": 0.38, "DD-PBE0": 0.39, "HISS": 0.47, "HSE06, relaxed": 0.37}, "least": {"r²SCAN": -1.49, "HSE06": -1.59, "DD-PBE0": -1.32, "HISS": -1.76, "HSE06, relaxed": -1.51}, "most": {"r²SCAN": -0.21, "HSE06": -0.02, "DD-PBE0": 0.27, "HISS": 0.16, "HSE06, relaxed": 0.02}, "HSE06's_mean_by_the_metals": {"In2Ga": "-0.60 at 3 sites", "In3": "-0.47 at 5 sites", "In4": "-0.53 at 4 sites"}}, "the energy of filling the same site's vacancy from H₂, from charge +2 to +1, for each H and with electrons at the conduction edge, in eV": {"sites": 14, "mean": {"r²SCAN": 0.09, "HSE06": -0.04, "DD-PBE0": -0.35, "HISS": -0.53, "HSE06, relaxed": -0.07}, "standard_deviation": {"r²SCAN": 0.33, "HSE06": 0.33, "DD-PBE0": 0.33, "HISS": 0.35, "HSE06, relaxed": 0.33}, "least": {"r²SCAN": -0.51, "HSE06": -0.66, "DD-PBE0": -0.97, "HISS": -1.09, "HSE06, relaxed": -0.68}, "most": {"r²SCAN": 0.67, "HSE06": 0.51, "DD-PBE0": 0.2, "HISS": 0.03, "HSE06, relaxed": 0.42}, "HSE06's_mean_by_the_metals": {"In2Ga": "-0.20 at 3 sites", "In3": "-0.14 at 4 sites", "In4": "-0.26 at 3 sites"}}, "the barrier of the lowest hop found at charge +1 (from H on metal to a hydroxyl), in eV": {"sites": 17, "mean": {"r²SCAN": 1.07, "HSE06": 1.1, "DD-PBE0": 1.11, "HISS": 1.3, "HSE06, relaxed": 1.09}, "standard_deviation": {"r²SCAN": 0.3, "HSE06": 0.3, "DD-PBE0": 0.3, "HISS": 0.33, "HSE06, relaxed": 0.3}, "least": {"r²SCAN": 0.34, "HSE06": 0.39, "DD-PBE0": 0.4, "HISS": 0.56, "HSE06, relaxed": 0.4}, "most": {"r²SCAN": 1.81, "HSE06": 1.82, "DD-PBE0": 1.83, "HISS": 1.97, "HSE06, relaxed": 1.82}, "HSE06's_mean_by_the_metals": {"In2Ga": "1.07 at 3 sites", "In3": "1.04 at 5 sites", "In4": "1.03 at 5 sites"}, "note": "In r²SCAN the defect would probably ionise first at 2 of them."}, "log10 of the rate per second of the lowest hop found at charge +1 (from H on metal to a hydroxyl), at 100 °C": {"sites": 17, "mean": {"r²SCAN": -0.2, "HSE06": -0.6, "DD-PBE0": -0.8, "HISS": -3.4, "HSE06, relaxed": -0.5}, "standard_deviation": {"r²SCAN": 4.1, "HSE06": 4.0, "DD-PBE0": 4.0, "HISS": 4.1, "HSE06, relaxed": 4.0}}, "log10 of the rate per second of the lowest hop found at charge +1 (from H on metal to a hydroxyl), at 250 °C": {"sites": 17, "mean": {"r²SCAN": 3.6, "HSE06": 3.3, "DD-PBE0": 3.2, "HISS": 1.3, "HSE06, relaxed": 3.4}, "standard_deviation": {"r²SCAN": 2.9, "HSE06": 2.9, "DD-PBE0": 2.9, "HISS": 2.9, "HSE06, relaxed": 2.9}}, "log10 of the rate per second of the lowest hop found at charge +1 (from H on metal to a hydroxyl), at 400 °C": {"sites": 17, "mean": {"r²SCAN": 5.8, "HSE06": 5.6, "DD-PBE0": 5.5, "HISS": 4.0, "HSE06, relaxed": 5.6}, "standard_deviation": {"r²SCAN": 2.3, "HSE06": 2.2, "DD-PBE0": 2.2, "HISS": 2.3, "HSE06, relaxed": 2.2}}, "the barrier of the lowest hop found at charge +1 (H moves among the metals), in eV": {"sites": 14, "mean": {"r²SCAN": 1.6, "HSE06": 1.61, "DD-PBE0": 1.61, "HISS": 1.72}, "standard_deviation": {"r²SCAN": 0.53, "HSE06": 0.53, "DD-PBE0": 0.53, "HISS": 0.58}, "least": {"r²SCAN": 0.68, "HSE06": 0.71, "DD-PBE0": 0.71, "HISS": 0.77}, "most": {"r²SCAN": 2.39, "HSE06": 2.42, "DD-PBE0": 2.44, "HISS": 2.66}, "HSE06's_mean_by_the_metals": {"In3": "1.87 at 4 sites", "In4": "1.26 at 4 sites"}, "note": "In r²SCAN the defect would probably ionise first at 2 of them."}, "log10 of the rate per second of the lowest hop found at charge +1 (H moves among the metals), at 100 °C": {"sites": 14, "mean": {"r²SCAN": -8.1, "HSE06": -8.1, "DD-PBE0": -8.2, "HISS": -9.7}, "standard_deviation": {"r²SCAN": 7.3, "HSE06": 7.1, "DD-PBE0": 7.1, "HISS": 7.7}}, "log10 of the rate per second of the lowest hop found at charge +1 (H moves among the metals), at 250 °C": {"sites": 14, "mean": {"r²SCAN": -1.9, "HSE06": -1.9, "DD-PBE0": -2.0, "HISS": -3.0}, "standard_deviation": {"r²SCAN": 5.2, "HSE06": 5.1, "DD-PBE0": 5.1, "HISS": 5.4}}, "log10 of the rate per second of the lowest hop found at charge +1 (H moves among the metals), at 400 °C": {"sites": 14, "mean": {"r²SCAN": 1.5, "HSE06": 1.5, "DD-PBE0": 1.4, "HISS": 0.6}, "standard_deviation": {"r²SCAN": 4.1, "HSE06": 3.9, "DD-PBE0": 4.0, "HISS": 4.2}}}